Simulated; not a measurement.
{"formula": "Sc3Sn5", "space_group": "Fddd", "property": "relaxed structure and formation energy", "method": {"name": "r²SCAN", "program": "dft", "known_error": "On alloys and other crystals with few anions or none in our tests, it missed measured formation enthalpies by 0.05 eV per atom and volumes by 1.5% on average. Its competing phases and elements may have used any of our builds. Put on one zero, their energies agreed within 0.13 meV per atom in nine of ten, but about one magnetic run in fifty ended in another state."}, "notes": ["The values with spin–orbit coupling rest on a further run, with no atom moved. All the others leave it out.", "The hull is built from a list of measured and predicted phases of these elements, in the same method. Most of those were relaxed by a learned potential and then loosely by DFT, which in a few left the potential's cell as it was.", "In our tests the cohesive energies of 22 transition metals missed by 0.4 eV per atom on average, and a compound carries its elements' errors in proportion.", "The states at the Fermi level are averaged over about 0.1 eV.", "A label such as Sc1 counts that element's sites, in the structure's order.", "The formation energy is relative to hcp Sc (ferromagnetic in r²SCAN, unlike the real metal; the moments lower that metal by about 40 meV per Sc atom) and grey Sn.", "Our list of phases has no other structure of this formula, so none was compared.", "r²SCAN puts grey tin, the reference for Sn, about 0.1 eV per atom too far below white tin, the metal (against the real difference in Mehl et al., arXiv:2010.07168). So a metal's formation energy can be about 0.1 eV too high for each Sn atom, as our fit to measured intermetallics also finds, with a wide scatter. That changes its energy above the hull only where elemental Sn is a competing phase."], "structure": {"origin_choice": 2, "cell": {"a": 5.905, "b": 15.385, "c": 17.345}, "sites": [["Sc", "8a", 0.125, 0.125, 0.125], ["Sc", "16g", 0.125, 0.125, 0.453], ["Sn", "8b", 0.125, 0.125, 0.625], ["Sn", "32h", 0.0774, 0.0315, 0.2995]], "relaxed_in": "r²SCAN", "before_relaxation": {"source": "a guess, made by putting other elements into a known structure and scaling its cell", "space_group": "Fdd2", "cell": {"a": 5.858, "b": 17.637, "c": 13.952}, "sites": [["Sc", "8a", 0, 0, 0], ["Sc", "16b", 0.0139, 0.1671, 0.5074], ["Sn", "8a", 0, 0, 0.4425], ["Sn", "16b", 0.0011, 0.1626, 0.0862], ["Sn", "16b", 0.0602, 0.1854, 0.9053]]}}, "values": {"formation_energy_eV_per_atom": -0.385, "energy_above_hull_meV_per_atom": 144, "cohesive_energy_eV_per_atom": 3.93, "band_gap_eV": 0.0, "states_at_fermi_level_per_eV_per_atom": 0.45, "unenhanced_sommerfeld_coefficient_mJ_per_K2_per_mol_of_atoms": 1.06, "density_g_per_cm3": 6.14, "volume_Å3_per_atom": 24.62, "magnetic_order": "none", "formation_energy_with_spin_orbit_eV_per_atom": -0.386, "band_gap_with_spin_orbit_eV": 0.0, "states_at_fermi_level_with_spin_orbit_per_eV_per_atom": 0.45, "dimensions_of_bonding": 3, "is_polar": false, "nearest_neighbours_Å": {"Sn–Sn": 2.84, "Sc–Sn": 2.95}, "neighbours": {"Sc1": "10 Sn (2 at 2.95, 4 at 3.26 and 4 at 3.36 Å)", "Sc2": "9 Sn at 2.98 to 3.54 Å", "Sn1": "4 Sc (2 at 2.95 and 2 at 2.98 Å) and 4 Sn at 2.99 Å", "Sn2": "3 Sn (1 at 2.84, 1 at 2.93 and 1 at 2.99 Å) and 6 Sc at 3.03 to 3.54 Å"}, "lowest_mixture_of_other_formulas": [{"formula": "ScSn2", "space_group": "I4_1/amd", "share_of_atoms": 0.75, "formation_energy_eV_per_atom": -0.473, "structure_is_from": "the Materials Project"}, {"formula": "ScSn", "space_group": "I4_1/amd", "share_of_atoms": 0.25, "formation_energy_eV_per_atom": -0.695, "structure_is_by_analogy": true}], "energy_above_that_mixture_meV_per_atom": 144}, "notes_on_the_results": {"notes": ["DFT reaches this structure both by itself and after a learned potential has taken the relaxation's first steps. No distortion of lower symmetry was looked for, except any that an order of spins or orbitals brings, so the crystal may be unstable against one.", "The crystal's relaxation began in space group Fdd2 with 16 atoms in the primitive cell, and ended within 0.03 Å of the higher symmetry of space group Fddd.", "No lower state came from starting with parallel spins."]}, "run_times": {"relaxation_and_ground_state": ["The learned potential PET-MAD, first guess at the structure, which DFT may not use (16 atoms): 13 s on 4 vCPUs (AMD EPYC).", "r²SCAN single point, 3 runs (16 atoms): from 23 s (24 k-points, spin-polarised) to 32 s (81 k-points, light settings) on 4 vCPUs, summing to 81 s.", "r²SCAN single point, 2 runs (16 atoms, 81 k-points, spin-polarised, light settings): 10 to 32 s each on 16 vCPUs.", "r²SCAN relaxation, 5 runs (16 atoms): from 7 s (45 k-points, 2 steps) to 44 s (324 k-points, 3 steps) on 16 vCPUs, summing to 2.0 min.", "r²SCAN single point with band energies (16 atoms, 160 k-points, bands at 121 k-points): 22 s on 16 vCPUs (AMD EPYC).", "r²SCAN single point with density of states (16 atoms, 75 k-points, 600-point k-mesh for the density of states): 46 s on 16 vCPUs (Intel Xeon).", "r²SCAN+SOC single point with density of states (16 atoms, 75 k-points, 600-point k-mesh for the density of states): 1.7 min on 16 vCPUs (Intel Xeon).", "Together these used 95 vCPU-minutes."]}}